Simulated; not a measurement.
{"formula": "Sr2CaBN3", "space_group": "P4/mmm", "property": "spin–orbit splittings at the band edges", "method": {"name": "r²SCAN with spin–orbit coupling", "program": "dft", "known_error": "In our tests on 11 semiconductors with no atom heavier than tellurium, r²SCAN's split-off energies were typically 5% under the measured ones (in Carrier and Wei, arXiv:cond-mat/0403409), while its gaps are usually too narrow, and its spin splittings have had only one test against measurement (Sakano et al., arXiv:1205.3005)."}, "notes": ["The bands, and so the gap, were made self-consistent with spin–orbit coupling, with no atom moved.", "The crystal has an inversion, which with time reversal keeps every level twofold, so no band's spins are split.", "The remaining notes are on the crystal's structure and ground state.", "The gap in r²SCAN is typically 20 to 30% too narrow, by our tests."], "structure": {"cell": {"a": 3.716, "c": 8.379}, "sites": [["Sr", "2g", 0, 0, 0.2849], ["Ca", "1c", 0.5, 0.5, 0], ["B", "1d", 0.5, 0.5, 0.5], ["N", "1a", 0, 0, 0], ["N", "2h", 0.5, 0.5, 0.3392]], "relaxed_in": "r²SCAN", "starting_structure": "a calculated one, made by putting other elements into a structure from the Materials Project or the Crystallography Open Database and relaxing it with the learned potential PET-OMat"}, "values": {"r²SCAN_gap_without_the_coupling_eV": 1.24, "r²SCAN_gap_with_the_coupling_eV": 1.22, "valence_top_at": "Z", "conduction_bottom_at": "Γ", "valence_spin_splitting_meV": 0, "valence_spin_splitting_coefficient_α_eV_Å": 0, "conduction_spin_splitting_meV": 0, "conduction_spin_splitting_coefficient_α_eV_Å": 0}, "ground_state": {"method": "r²SCAN", "program": "dft", "energy_above_hull_meV_per_atom": 18, "magnetic_order": "none"}, "notes_on_the_results": {"notes": ["Without the coupling, neither edge is a threefold level that lies clear of the other bands, so no split-off energy is given."]}, "run_times": {"this_property": ["r²SCAN+SOC single point with band energies (7 atoms, 72 k-points, with a search for the band edges over many further k-points): 10 s on 16 vCPUs (AMD EPYC)."]}}